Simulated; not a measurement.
{"material": "PtGa2", "space_group": "Fm-3m (225)", "method": "Plane-wave PAW DFT in our DFT code, on a perfect, fully ordered crystal, which may really be disordered, or stable only at another pressure or temperature. The main method, r²SCAN, relaxed it at 0 K within its space group, and searched its primitive cell for a lower electronic or magnetic state. Its Fermi surface is in r²SCAN, PBEsol, LAK (the meta-GGA of Lebeda, Aschebrock and Kümmel), HSE06 and r²SCAN with spin–orbit coupling, all from that structure and any moments, with no further search. Spin–orbit coupling is left out unless it's named. The interpolated bands were cut into sheets at a row of energies, for a thermal mean at 295 K, and Chambers's formula was summed over the electrons' semiclassical orbits on them, without magnetic breakdown. Except in any section on phonons, the scattering isn't calculated. Every state is assumed to have either the same mean free path λ or the same relaxation time, whose size then cancels from the weak-field Hall coefficient.", "definitions": "The Hall tensor R is that of E = (R B) × J, and is negative for electrons. Its mean is a third of its trace. The Hall density is 1/|eR|, from that mean, and counts the carriers only for a single round pocket. ρλ is the resistivity times an equal path, and its mean is that of the mean conductivity. The Hall mobility is the size of the mean R over the mean resistivity, so in an anisotropic metal it mixes directions. It's left out where the anisotropy is extreme, or puts it above the mobility for every choice of axes. The ballistic conductance is per area of the named plane. x lies along a, y in the plane of a and b, and z at right angles to both.", "tests": "Our tests, as shares of a Hall tensor's largest component (or of 0.5e-10 m³/C, if that is more), for assumed scattering: in the main method, finer meshes and sheets moved about 4,000 metals' tensors at 0 K by a median 0.3%, about one in 100 by over 10%, and the worst by 56%. Our own sum over the triangles stands in for the orbits where the usual sheets failed, where ρλ differs over tenfold between directions, or where the tensors at 0 and 295 K lie very far apart. In PBEsol, VASP with BoltzTraP2 repeated 131 cells of up to 8 atoms within a median 2.5% for equal paths and 5% for equal times, though a tenth were over about 20% off, and the worst 73%. The finer settings moved the mean transverse magnetoresistance at 100 T nm by a median 0.3% of itself and up to 20%, where it's over 0.001%. HSE06's k-mesh is twice as coarse as the others', and neither it nor the phonons' meshes were tested.", "lab_check": "Our Hall coefficients missed their lab check, which was fixed beforehand for equal paths. In 15 nonmagnetic compounds at room temperature, two of them silicides and none an aluminide, the main method's differed from the measured ones by a median 59%, with one sign wrong, and 5 of 14 elements' signs were wrong too. For equal times the compounds' differed by 57%, with no sign wrong. With the phonons' own scattering they differed by 39%, with no sign wrong, in the 14 that gave a value. Most of the measurements are of films or were read off figures, and three doubtful ones were left out. Other studies of three of our worst misses, which we looked for only afterwards, differ from those used by up to tenfold and lie nearer to ours, so these figures may overstate our errors up to twofold.", "series": ["The Ga–Pt system: Hall coefficients", "Crystals in Fm-3m with 1 Pt and 2 X in the primitive cell: Hall coefficients"], "doubts": ["Some of these results are doubtful; see the notes after them."], "with_the_phonons'_scattering": {"method": "The linearised Boltzmann equation was solved at 295 K, at each functional's own 0 K lattice and without spin–orbit coupling, with harmonic phonons and their couplings from density-functional perturbation theory. It leaves out thermal expansion, anharmonicity, defects and all other scattering. The mean free path is ρλ over the resistivity, averaged over three axes.", "by_method": {"r²SCAN": {"Hall_coefficient_1e-10_m3_C": 1.56, "resistivity_uohm_cm": 10.7, "mean_free_path_nm": 7.59, "Hall_mobility_cm2_V_s": 15.0, "cell_lengths_A": [5.934, 5.934, 5.934]}, "PBEsol": {"Hall_coefficient_1e-10_m3_C": 1.64, "resistivity_uohm_cm": 11.0, "mean_free_path_nm": 7.38, "Hall_mobility_cm2_V_s": 15.0, "cell_lengths_A": [5.921, 5.921, 5.921]}, "RPBE": {"Hall_coefficient_1e-10_m3_C": 1.61, "resistivity_uohm_cm": 13.8, "mean_free_path_nm": 6.07, "Hall_mobility_cm2_V_s": 12.0, "cell_lengths_A": [6.06, 6.06, 6.06]}}, "the_resistivity's_lab_check": "This method missed its lab check. At room temperature the main method differed from the measured phonon-limited resistivities of 10 compounds by a factor of 1.6 on average (7 too low). Studies of one compound can differ by 70%. It differed from 16 less certain values, most of which include defects' resistance, by a factor of 1.9 on average (15 too low)."}, "Hall_coefficient_at_295_K_for_assumed_scattering_1e-10_m3_C": {"r²SCAN": {"equal_mean_free_paths": 0.527, "equal_relaxation_times": 1.22}, "PBEsol": {"equal_mean_free_paths": 0.512, "equal_relaxation_times": 1.28}, "LAK": {"equal_mean_free_paths": 0.537, "equal_relaxation_times": 1.18}, "HSE06": {"equal_mean_free_paths": 0.533, "equal_relaxation_times": 1.15}, "r²SCAN with spin–orbit coupling": {"equal_mean_free_paths": 0.563, "equal_relaxation_times": 1.04}}, "its_mean_for_equal_paths": {"sign": "All 5 methods with a value have it positive, though they share that assumption.", "range_across_methods_1e-10_m3_C": 0.051, "as_percent_of_their_mean_size": 9.5}, "from_that_mean": {"r²SCAN": {"sign": "as of holes", "Hall_density_1e22_per_cm3": 11.8, "Hall_density_per_atom": 2.06, "Hall_mobility_for_each_nm_of_path_cm2_V_s": 0.648}, "PBEsol": {"sign": "as of holes", "Hall_density_1e22_per_cm3": 12.2, "Hall_density_per_atom": 2.12, "Hall_mobility_for_each_nm_of_path_cm2_V_s": 0.631}, "LAK": {"sign": "as of holes", "Hall_density_1e22_per_cm3": 11.6, "Hall_density_per_atom": 2.02, "Hall_mobility_for_each_nm_of_path_cm2_V_s": 0.658}, "HSE06": {"sign": "as of holes", "Hall_density_1e22_per_cm3": 11.7, "Hall_density_per_atom": 2.04, "Hall_mobility_for_each_nm_of_path_cm2_V_s": 0.659}, "r²SCAN with spin–orbit coupling": {"sign": "as of holes", "Hall_density_1e22_per_cm3": 11.1, "Hall_density_per_atom": 1.93, "Hall_mobility_for_each_nm_of_path_cm2_V_s": 0.666}}, "by_band_in_r²SCAN_for_equal_paths": {"about": "The bands near the Fermi level, upwards in energy, but for those with next to no part. Two that a screw axis sticks together on a face of the zone count as one.", "bands": [{"percent_of_the_conductivity": 14.5, "part_of_the_mean_Hall_coefficient_1e-10_m3_C": 0.397}, {"percent_of_the_conductivity": 42.5, "part_of_the_mean_Hall_coefficient_1e-10_m3_C": 0.367}, {"percent_of_the_conductivity": 43.0, "part_of_the_mean_Hall_coefficient_1e-10_m3_C": -0.237}]}, "magnetoresistance": {"about": "The rise of the resistivity in a field, in % and to no finer than 0.001, for equal paths. It depends only on the field times the path. A mean is over fields and currents along x, y and z. These values have no lab check.", "transverse_mean": {"r²SCAN": {"100 T nm": 0.42, "1000 T nm": 15.0}, "PBEsol": {"100 T nm": 0.45, "1000 T nm": 16.0}, "LAK": {"100 T nm": 0.4, "1000 T nm": 14.0}, "HSE06": {"100 T nm": 0.42, "1000 T nm": 15.0}, "r²SCAN with spin–orbit coupling": {"100 T nm": 0.25, "1000 T nm": 13.0}}, "longitudinal_mean": {"r²SCAN": {"100 T nm": 0.33, "1000 T nm": 9.9}, "PBEsol": {"100 T nm": 0.29, "1000 T nm": 9.9}, "LAK": {"100 T nm": 0.38, "1000 T nm": 10.0}, "HSE06": {"100 T nm": 0.32, "1000 T nm": 9.6}, "r²SCAN with spin–orbit coupling": {"100 T nm": 0.16, "1000 T nm": 9.0}}}, "Fermi_surface": {"r²SCAN": {"rho_lambda_1e-16_ohm_m2": 8.13, "mean_speed_1e5_m_s": 11.9, "ballistic_conductance_1e15_S_m2": {"(001)": 0.942, "(110)": 0.892, "(111)": 0.937}}, "PBEsol": {"rho_lambda_1e-16_ohm_m2": 8.12, "mean_speed_1e5_m_s": 11.2, "ballistic_conductance_1e15_S_m2": {"(001)": 0.943, "(110)": 0.894, "(111)": 0.939}}, "LAK": {"rho_lambda_1e-16_ohm_m2": 8.17, "mean_speed_1e5_m_s": 12.1, "ballistic_conductance_1e15_S_m2": {"(001)": 0.938, "(110)": 0.89, "(111)": 0.93}}, "HSE06": {"rho_lambda_1e-16_ohm_m2": 8.09, "mean_speed_1e5_m_s": 13.4, "ballistic_conductance_1e15_S_m2": {"(001)": 0.944, "(110)": 0.897, "(111)": 0.943}}, "r²SCAN with spin–orbit coupling": {"rho_lambda_1e-16_ohm_m2": 8.45, "mean_speed_1e5_m_s": 11.3, "ballistic_conductance_1e15_S_m2": {"(001)": 0.89, "(110)": 0.861, "(111)": 0.908}}}, "at_0_K": {"Hall_coefficient_1e-10_m3_C": {"r²SCAN": {"equal_mean_free_paths": 0.527, "equal_relaxation_times": 1.22}}, "largest_change_of_a_component_with_finer_meshes_and_sheets_in_r²SCAN": {"equal_mean_free_paths": {"1e-10_m3_C": 0.0, "percent_of_the_largest_component": 0.1}, "equal_relaxation_times": {"1e-10_m3_C": 0.001, "percent_of_the_largest_component": 0.1}}}, "copper_calculated_likewise": {"Hall_coefficient_at_295_K_1e-10_m3_C": {"with_the_phonons'_scattering": {"r²SCAN": -0.399, "PBEsol": -0.389, "RPBE": -0.477}, "equal_mean_free_paths": {"r²SCAN": -0.357, "PBEsol": -0.358, "LAK": -0.35, "HSE06": -0.375}, "equal_relaxation_times": {"r²SCAN": -0.452, "PBEsol": -0.453, "LAK": -0.444, "HSE06": -0.472}}, "transverse_magnetoresistance_at_100_T_nm_percent": {"r²SCAN": 0.027, "PBEsol": 0.027, "LAK": 0.027, "HSE06": 0.028}}, "structure_in_r²SCAN": {"conventional_cell": {"lengths_A": [5.934, 5.934, 5.934], "angles_deg": [90.0, 90.0, 90.0]}, "primitive_vectors_A": [[0.0, 2.967, 2.967], [2.967, 0.0, 2.967], [2.967, 2.967, 0.0]], "fractional_sites": [["Pt", 0.0, 0.0, 0.0], ["Ga", 0.25, 0.25, 0.25], ["Ga", 0.75, 0.75, 0.75]]}, "notes_on_the_results": {"doubts": ["In HSE06 the program warned of a possible lower state, with a gap or unpaired spins, though true metals can get that warning too. None was searched for."]}, "run_times": ["r²SCAN relaxation of the crystal, with a search for lower electronic states, in our DFT code (3 atoms): 51 s on 32 vCPUs (Intel Xeon).", "r²SCAN Fermi sheets at 295 K, with their orbits in a magnetic field, in our DFT code (3 atoms): 112 s on 16 vCPUs (Intel Xeon).", "r²SCAN Fermi sheets at 0 K, with their orbits in a magnetic field, in our DFT code, 2 runs (3 atoms): 19 to 32 s each on 16 vCPUs (Intel Xeon).", "PBEsol Fermi sheets at 295 K, with their orbits in a magnetic field, in our DFT code (3 atoms): 68 s on 16 vCPUs (Intel Xeon).", "LAK Fermi sheets at 295 K, with their orbits in a magnetic field, in our DFT code (3 atoms): 88 s on 16 vCPUs (Intel Xeon).", "HSE06 Fermi sheets at 295 K, with their orbits in a magnetic field, in our DFT code (3 atoms): 86 s on 16 vCPUs (Intel Xeon).", "r²SCAN with spin–orbit coupling Fermi sheets at 295 K, with their orbits in a magnetic field, in our DFT code (3 atoms): 62 s on 16 vCPUs (Intel Xeon).", "r²SCAN phonons and their Hall coefficient, in our DFT code (3 atoms): 191 s on 32 vCPUs (AMD EPYC).", "PBEsol relaxation of the crystal, with a search for lower electronic states, in our DFT code (3 atoms): 12 s on 32 vCPUs (AMD EPYC).", "PBEsol phonons and their Hall coefficient, in our DFT code (3 atoms): 221 s on 32 vCPUs (Intel Xeon).", "RPBE relaxation of the crystal, with a search for lower electronic states, in our DFT code (3 atoms): 13 s on 32 vCPUs (AMD EPYC).", "RPBE phonons and their Hall coefficient, in our DFT code (3 atoms): 107 s on 32 vCPUs (AMD EPYC)."]}